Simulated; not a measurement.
{"formula": "CuGaI4", "space_group": "I-4", "property": "Seebeck coefficient against doping and temperature", "of": {"carriers": "holes"}, "method": {"name": "Boltzmann equation at a constant relaxation time, on r²SCAN's bands with spin–orbit coupling and without rVV10", "program": "The DFT code and BoltzTraP2 26.3.1", "known_error": "In our only tests with gaps over 1 eV in r²SCAN, on three oxides and TiCoSb, whose gaps reach 2.2 eV, it fell short of all 14 measured coefficients, typically by a third."}, "notes": ["BoltzTraP2 interpolated the bands from 137 k-points that symmetry leaves distinct, and misses further points near the edges by about 1 meV.", "Each mass is that of one parabolic band with as many holes and the same conductivity or Seebeck coefficient.", "The values without an axis are for grains of all orientations side by side.", "While one sign of carrier conducts, the coefficient depends on how the relaxation time changes with energy, and not on its length. The second set of values has scattering in proportion to the density of states, which in doped crystals missed measurements by more, nearly always falling short, and sometimes had the wrong sign.", "The highest power factor is sought among the dopings of 10¹⁷ to 10²¹ per cm³ that give the coefficient the carriers' own sign, and leave the Fermi level within 0.5 eV of the gap.", "Doping only moves the Fermi level in the static crystal's bands, which is crude at 10²¹ per cm³. Phonon drag and polarons are left out, and whether the crystal can be so doped or so heated isn't calculated.", "The remaining notes are on the crystal's structure and ground state.", "r²SCAN+rVV10 puts Cu's and Ag's filled d levels too high, so such a compound's gap is typically 1 to 2 eV too narrow, and can close.", "With spin–orbit coupling a gap in r²SCAN+rVV10 is usually too narrow, so it needn't be nearer the real one than the gap without."], "caution": "Some of these results are doubtful; see the notes after them.", "values": {"net_doping_per_cm3": [1e+18, 1e+19, 1e+20, 1e+21], "seebeck_coefficient_microvolt_per_K": {"300 K": [572, 376, 193, 65], "600 K": [677, 479, 286, 118], "900 K": [735, 537, 340, 156]}, "seebeck_coefficient_with_scattering_by_density_of_states_microvolt_per_K": {"300 K": [480, 288, 126, 15], "600 K": [595, 398, 208, 46], "900 K": [658, 460, 265, 83]}, "seebeck_coefficient_by_axis_microvolt_per_K": {"a": {"300 K": [575, 378, 194, 64], "600 K": [676, 478, 284, 115], "900 K": [733, 534, 338, 153]}, "c": {"300 K": [567, 371, 193, 68], "600 K": [679, 481, 288, 124], "900 K": [739, 541, 345, 161]}}, "conductivity_over_relaxation_time_1e18_per_ohm_m_s": {"300 K": [0.021, 0.21, 2.1, 16], "600 K": [0.018, 0.17, 1.7, 14], "900 K": [0.013, 0.13, 1.3, 10]}, "conductivity_over_relaxation_time_by_axis_1e18_per_ohm_m_s": {"a": {"300 K": [0.021, 0.21, 2.0, 16], "600 K": [0.017, 0.17, 1.7, 13], "900 K": [0.012, 0.12, 1.2, 9.9]}, "c": {"300 K": [0.023, 0.22, 2.1, 17], "600 K": [0.018, 0.18, 1.8, 14], "900 K": [0.014, 0.14, 1.3, 11]}}, "undoped_seebeck_coefficient_microvolt_per_K": {"900 K": -190}, "undoped_seebeck_coefficient_with_scattering_by_density_of_states_microvolt_per_K": {"900 K": -352}, "undoped_seebeck_coefficient_by_axis_microvolt_per_K": {"a": {"900 K": -357}, "c": {"900 K": 373}}, "undoped_conductivity_over_relaxation_time_1e18_per_ohm_m_s": {"900 K": 0.00015}, "undoped_conductivity_over_relaxation_time_by_axis_1e18_per_ohm_m_s": {"a": {"900 K": 0.00017}, "c": {"900 K": 0.0001}}, "undoped_carriers_of_each_sign_per_cm3": {"900 K": 4800000000000000.0}, "fermi_level_below_the_valence_band_top_eV": {"300 K": [-0.1, -0.04, 0.03, 0.17], "600 K": [-0.27, -0.15, -0.03, 0.14], "900 K": [-0.48, -0.3, -0.12, 0.09]}, "conductivity_mass_in_electron_masses": {"300 K": [1.3, 1.3, 1.4, 1.7], "600 K": [1.6, 1.6, 1.7, 2.1], "900 K": [2.2, 2.2, 2.2, 2.7]}, "seebeck_mass_in_electron_masses": {"300 K": [1.8, 1.9, 2.0, 2.2], "600 K": [2.1, 2.1, 2.1, 2.2], "900 K": [2.2, 2.2, 2.2, 2.2]}, "highest_power_factor_over_relaxation_time_1e10_W_per_m_K2_s": {"300 K": 8.6, "600 K": 20, "900 K": 26}, "doping_at_that_power_factor_per_cm3": {"300 K": 3e+20, "600 K": 5e+20, "900 K": 7e+20}, "seebeck_coefficient_at_that_power_factor_microvolt_per_K": {"300 K": 131, "600 K": 158, "900 K": 179}, "gap_of_these_bands_eV": 1.75}, "structure": {"cell": {"a": 6.07, "c": 11.472}, "sites": [["Cu", "2a", 0, 0, 0], ["Ga", "2c", 0, 0.5, 0.25], ["I", "8g", 0.2439, 0.2492, 0.3772]], "relaxed_in": "r²SCAN+rVV10", "starting_structure": "a measured one from the Crystallography Open Database"}, "ground_state": {"method": "r²SCAN+rVV10", "program": "dft", "energy_above_hull_meV_per_atom": 0, "magnetic_order": "none"}, "notes_on_the_results": {"notes": ["The bands have a gap of 1.75 eV, against a gap of 1.91 eV without spin–orbit coupling.", "Within 0.3 eV of their top, the valence bands have maxima at Γ (one valley), at Γ (one valley, 0.03 eV lower) and at the zone-boundary point k = (0.5, 0.5, 0) (2 valleys, 0.25 eV lower). Here k is in the reciprocal axes of the conventional cell. Valleys with a barrier of under 15 meV between them count as one.", "The undoped values hang on the gap, and the coefficient above all on the assumption that electrons and holes have the same relaxation time. At 900 K they hold only for a perfect crystal, since a real one's defects can outnumber so few carriers. At 900 K the coefficient can be tens of μV/K off, since the sums count no state over 18 kT from the Fermi level. At 300 and 600 K the gap is too wide for the sums to give them."]}, "run_times": {"this_property": ["r²SCAN single point, 2 runs (6 atoms): 9 s (4×4×4 k-mesh) and 11 s (200 k-points) on 4 vCPUs (AMD EPYC).", "r²SCAN single point with band energies, 2 runs (6 atoms, 4×4×4 k-mesh): 9 s (bands at 12 k-points) and 17 s (bands at 62 k-points) on 4 vCPUs (AMD EPYC).", "r²SCAN+SOC single point with band energies, 3 runs (6 atoms, 4×4×4 k-mesh): from 14 s (bands at 27 k-points) to 29 s (bands at 112 k-points) on 16 vCPUs (Intel Xeon), summing to 58 s.", "BoltzTraP2, band interpolation and Boltzmann transport (6 atoms, 12 bands, 137 irreducible k-points): 6 s on 4 vCPUs (Intel Xeon).", "BoltzTraP2, band interpolation and search for valleys (6 atoms, 12 bands, 137 irreducible k-points): 3 s on 4 vCPUs (AMD EPYC).", "Together these used 19 vCPU-minutes."]}}